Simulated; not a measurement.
{"formula": "LiTbGe", "space_group": "P-62m", "property": "Seebeck coefficient against doping and temperature", "of": {"carriers": "electrons"}, "method": {"name": "Boltzmann equation at a constant relaxation time, on HSE06's bands without spin–orbit coupling, as our own script fitted them to its levels and r²SCAN's", "program": "Our DFT code and BoltzTraP2 26.3.1", "known_error": "In our tests on five undoped semimetals at 300 K, it had the wrong sign in two, and missed the measured coefficients by 8 to 79 μV/K, while it gave another, Fe₂VAl, a false gap of about 1 eV. In later tests with our DFT code on ScAs and WSi₂, whose bands overlap by over 1 eV, it had the right signs, and missed their small coefficients by up to 7 μV/K. Our only test on a doped crystal whose bands overlap by over 0.1 eV in r²SCAN was Cu₃SbSe₄, which is really a semiconductor, and there it missed measured coefficients by up to 370 μV/K. Those tests were with spin–orbit coupling."}, "notes": ["BoltzTraP2 interpolated the bands from 265 k-points that symmetry leaves distinct, and misses further points near the edges by about 2 meV.", "Each mass is that of one parabolic band with as many electrons and the same conductivity or Seebeck coefficient. Those are of the electrons alone, and count the undoped crystal's own among them.", "The values without an axis are for grains of all orientations side by side.", "While one sign of carrier conducts, the coefficient depends on how the relaxation time changes with energy, and not on its length. The second set of values has scattering in proportion to the density of states, which in doped crystals missed measurements by more, nearly always falling short, and sometimes had the wrong sign. Among undoped semimetals it had the measured sign in CoSi, NbP, NbAs, TaAs and ScAs, but on r²SCAN's bands not in Fe₂VAl.", "Doping only moves the Fermi level in the static crystal's bands, which is crude at 10²¹ per cm³. Phonon drag and polarons are left out, and whether the crystal can be so doped or so heated isn't calculated.", "The remaining notes are on the crystal's structure and ground state.", "Tb is calculated as trivalent, with its 4f electrons held in the core, so their moment and levels are left out. Its PAW file is pslibrary's, regenerated with an added f projector that was set by agreement with VASP."], "caution": "Some of these results are doubtful; see the notes after them.", "values": {"net_doping_per_cm3": [1e+18, 1e+19, 1e+20, 1e+21], "seebeck_coefficient_microvolt_per_K": {"300 K": [-41, -45, -41, -10], "600 K": [-35, -40, -63, -21], "900 K": [-29, -32, -57, -34]}, "seebeck_coefficient_with_scattering_by_density_of_states_microvolt_per_K": {"300 K": [-60, -57, -8, 11], "600 K": [-56, -54, -30, 10], "900 K": [-50, -49, -37, 11]}, "seebeck_coefficient_by_axis_microvolt_per_K": {"a": {"300 K": [10, 2, -35, 14], "600 K": [31, 24, -30, 16], "900 K": [46, 42, 3, -3]}, "c": {"300 K": [-60, -62, -42, -14], "600 K": [-60, -63, -72, -27], "900 K": [-58, -60, -76, -39]}}, "conductivity_over_relaxation_time_1e18_per_ohm_m_s": {"300 K": [11, 12, 20, 64], "600 K": [16, 16, 21, 62], "900 K": [21, 21, 24, 60]}, "conductivity_over_relaxation_time_by_axis_1e18_per_ohm_m_s": {"a": {"300 K": [4.7, 4.7, 6.3, 15], "600 K": [6.5, 6.4, 6.9, 14], "900 K": [8.6, 8.5, 8.4, 13]}, "c": {"300 K": [24, 26, 48, 160], "600 K": [34, 35, 49, 160], "900 K": [45, 46, 55, 150]}}, "undoped_seebeck_coefficient_microvolt_per_K": {"300 K": -40, "600 K": -34, "900 K": -29}, "undoped_seebeck_coefficient_with_scattering_by_density_of_states_microvolt_per_K": {"300 K": -61, "600 K": -56, "900 K": -50}, "undoped_seebeck_coefficient_by_axis_microvolt_per_K": {"a": {"300 K": 10, "600 K": 31, "900 K": 47}, "c": {"300 K": -60, "600 K": -59, "900 K": -58}}, "undoped_conductivity_over_relaxation_time_1e18_per_ohm_m_s": {"300 K": 11, "600 K": 16, "900 K": 21}, "undoped_conductivity_over_relaxation_time_by_axis_1e18_per_ohm_m_s": {"a": {"300 K": 4.7, "600 K": 6.5, "900 K": 8.6}, "c": {"300 K": 24, "600 K": 34, "900 K": 45}}, "undoped_carriers_of_each_sign_per_cm3": {"300 K": 2.5e+19, "600 K": 5.2e+19, "900 K": 9.4e+19}, "fermi_level_above_the_conduction_band_bottom_eV": {"300 K": [0.07, 0.08, 0.16, 0.51], "600 K": [0.08, 0.09, 0.16, 0.5], "900 K": [0.1, 0.1, 0.15, 0.49]}, "conductivity_mass_in_electron_masses": {"300 K": [0.08, 0.084, 0.14, 0.44], "600 K": [0.13, 0.13, 0.17, 0.45], "900 K": [0.18, 0.18, 0.21, 0.47]}, "seebeck_mass_in_electron_masses": {"300 K": [0.29, 0.29, 0.32, 0.33], "600 K": [0.34, 0.34, 0.36, 0.35], "900 K": [0.38, 0.38, 0.4, 0.38]}, "highest_power_factor_over_relaxation_time_1e10_W_per_m_K2_s": {"300 K": 3.4, "600 K": 10, "900 K": 15}, "doping_at_that_power_factor_per_cm3": {"300 K": 7e+19, "600 K": 2e+20, "900 K": 3e+20}, "seebeck_coefficient_at_that_power_factor_microvolt_per_K": {"300 K": -44, "600 K": -59, "900 K": -64}, "overlap_of_these_bands_eV": 0.11}, "structure": {"cell": {"a": 7.089, "c": 4.245}, "sites": [["Li", "3f", 0.2328, 0, 0], ["Tb", "3g", 0.5782, 0, 0.5], ["Ge", "1b", 0, 0, 0.5], ["Ge", "2c", "1/3", "2/3", 0]], "relaxed_in": "r²SCAN", "starting_structure": "a calculated one from the Materials Project"}, "ground_state": {"method": "r²SCAN", "program": "our DFT code", "energy_above_hull_meV_per_atom": 0, "magnetic_order_without_4f_moments": "none"}, "notes_on_the_results": {"notes": ["The bands are r²SCAN's, corrected by a fit to HSE06's own levels at 77 k-points. Near the edges the fit misses a point that is left out of it by about 14 meV, on average.", "The bands have an overlap of 0.11 eV, against an overlap of 0.12 eV in r²SCAN. A narrow gap or an overlap can change much with the method, and these results with it. The 4f electrons of Tb are held in the core. That leaves out their moments, which would scatter the carriers, and their levels, which may lie in the gap and trap them.", "Within 0.3 eV of their bottom, the conduction bands have minima at a point near k = (0.13, 0.12, 0) (6 valleys). Here k is in the reciprocal axes of the conventional cell. Near the valence band's top the fit misses one of HSE06's own levels by 29 meV. Valleys with a barrier of under 15 meV between them count as one.", "These bands leave out spin–orbit coupling, which our DFT code can't give with the PAW files that we made to hold 4f in the core. It would change the coefficient wherever it splits or moves a band's edge. In VASP's r²SCAN, the bands have an overlap of 0.12 eV with it, and an overlap of 0.11 eV without.", "If the real crystal has a gap, even HSE06 may leave it too narrow or closed, since the structure was relaxed without one, which can move the bonds that set it.", "The undoped crystal's own electrons and holes change the coefficient by 10 μV/K or more up to 10¹⁹ per cm³ at 300 K, up to 10²⁰ at 600 K and up to 10²⁰ at 900 K, and the second set's often at heavier doping and lower temperature too. Those values hang on the overlap, and on giving electrons and holes the same relaxation time.", "The undoped values hang on the overlap, and the coefficient above all on the assumption that electrons and holes have the same relaxation time.", "The highest power factor is sought among the dopings of 10¹⁷ to 10²¹ per cm³ that give the coefficient the carriers' own sign, and leave the Fermi level within 0.5 eV of the overlap. At 300, 600 and 900 K its coefficient is under 100 μV/K in size, so the carriers' own conduction of heat would leave a poor thermoelectric.", "The remaining notes are on the crystal's structure and ground state.", "The ground state's bands, in r²SCAN, touch or overlap only slightly, and that functional can close a real gap."]}, "run_times": {"this_property": ["Our DFT code, r²SCAN single point with band energies, 5 runs (9 atoms, 360 k-points): from 22 s (bands at 9 k-points) to 43 s (bands at 57 k-points) on 4 vCPUs (Intel Xeon), summing to 2.8 min.", "Our DFT code, r²SCAN single point with band energies (9 atoms, 360 k-points, bands at 160 k-points): 6 s on 16 vCPUs (AMD EPYC).", "Gaussian-process model of a hybrid's correction to the bands, 4 runs: 2 s each on 4 vCPUs (AMD EPYC), summing to 8 s.", "Our DFT code, HSE06 single point with band energies, 3 runs (9 atoms, 45 k-points, light settings): from 87 s (bands at 20 k-points) to 4.7 min (bands at 28 k-points) on 16 vCPUs, summing to 7.6 min.", "BoltzTraP2, band interpolation and Boltzmann transport (9 atoms, 9 bands, 265 irreducible k-points): 20 s on 4 vCPUs (AMD EPYC).", "BoltzTraP2, band interpolation and search for valleys (9 atoms, 9 bands, 265 irreducible k-points): 17 s on 4 vCPUs (AMD EPYC).", "Together these used 2.3 vCPU-hours."]}}